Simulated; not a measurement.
{"material": "amorphous Zr₀.₉Si₀.₁O₂ on monolayer MoS₂", "family": "amorphous insulators on monolayer channels", "design": {"channel": "MoS2", "host": "Zr", "guest": "Si", "share": 0.1, "nitrogen": 0}, "what": "one periodic stack of amorphous Zr₀.₉Si₀.₁O₂ and monolayer MoS₂, with two interfaces", "formula": "Mo12Zr33H8O78S24Si4", "method": "A stack is periodic, with one perfect trigonal prismatic sheet of 12 formula units between the two faces of a film of the insulator. The film was melted and quenched alone by the learned potential PET-MAD, with every mass set to 25 u, and four hydrogens on each face, which extra anions balance (two H₂O in an oxide). Restraints kept it within 21 Å, the anions apart, and each hydrogen on an anion near its face. That potential, with D3's dispersion, laid the sheet on the film and set the stack's height. Then r²SCAN+rVV10 relaxed its atoms for up to about eight steps at Γ, and r²SCAN at one other k-point lined up the sheet and the film's middle by the potentials at their atoms. The insulator's edges are medians over 6 cells of the glass alone, which PET-MAD quenched and r²SCAN relaxed. They are from PBE0 with 1/ε∞ of exact exchange, in one snapshot of PET-MAD's zero-point and 300 K vibrations. The sheet is cut from the 2H crystal, as r²SCAN+rVV10 relaxes that. Its edges are the free sheet's in HSE06, each moved as spin–orbit coupling moves r²SCAN's. The code is our DFT code, but for the crystal, the spin–orbit shifts and the glass's ε∞, which are VASP's.", "check_against_measurements": {"summary": "This method failed its check, against 20 barriers for holes by photoemission on MoS₂ and WS₂ of one or more layers. A change of insulator was 1.31 eV off (root mean square), where 0.5 was allowed and predicting no change gives 1.28. The values were 1.0 eV off, and the worst, one each of TiO₂ and ZnO, 2.5 eV. Three changes of channel on silica were 0.95 eV off, against 0.57. Six conduction edges by internal photoemission were from 0.4 eV too low to 1.4 eV too high. These figures are from before hydrogen was tethered to the anions in the melt. The channel's gap, which the barrier for electrons subtracts, is unchecked, as are the density, the permittivity and the bonds.", "properties": {}}, "caveats": ["The barriers rest on the dipoles of the film's faces, which the potential and the assumed amount of hydrogen set, and the standard errors leave that out. The potential feels no long-range field, and nothing keeps a film unpolarised. So a stack's barriers are for the film's middle, between faces whose own can differ by 2 eV. An insulator that is grown on a sheet may meet it quite differently, and its screening of the sheet's gap isn't included.", "A stack has a gap if r²SCAN gives it over 0.3 eV at its one k-point. The others are averaged in, and the mean is unsound if they are the majority.", "By our own rule, a cell is partly crystallised if its cations' strongest Bragg peak is over half a perfect crystal's. Glassy ones have 0.15 to 0.4 of it, and some lie between.", "The hybrid's gaps of these glasses can miss those of real films by about 2 eV either way. Silica's is 9.9 eV against a measured 8.9 (Afanas'ev and Stesmans, 2000).", "The quick quench leaves defects in some films, such as molecules of water, or silicon with under four anions."], "against_photoemission": "This very pair wasn't compared. In the check's ZrO₂ on monolayer MoS₂, the barrier for holes is 1.51 eV below one group's measured value. In the check's ZrO₂ on multilayer MoS₂, the barrier for holes is 0.23 eV above one group's measured value. Those two groups' measurements conflict by about 1.7 eV, once the calculated change with thickness is allowed for. This design may miss by another amount.", "this_stack": {"electron_barrier_ev": 1.838, "hole_barrier_ev": 1.771, "r2scan_gap_at_one_k_point_ev": 2.124}, "mean_of_all_stacks": {"electron_barrier_ev": 1.782, "hole_barrier_ev": 1.828, "percent_with_a_gap": 100.0}, "partly_crystallised": false, "strongest_bragg_peak_of_the_cations": 0.189, "closest_pair_across_without_hydrogen": {"atoms": "S–O", "angstrom": 3.07}, "hydrogens_on_no_anion": 0, "oxygens_with_two_or_more_hydrogens": 0, "silicons_with_under_four_anions": 0, "quench_ps": 14.1, "structure_from_learned_potential": {"lattice_angstrom": [[11.0, 0.0, 0.0], [-5.5, 9.526, 0.0], [0.0, 0.0, 23.656]], "sites_fractional": [["Mo", 0.1608, 0.6664, 0.0691], ["S", 0.8279, 0.3329, 0.0028], ["S", 0.8268, 0.3331, 0.134], ["Mo", 0.3278, 0.998, 0.0684], ["S", 0.9943, 0.6655, 0.0028], ["S", 0.9934, 0.6664, 0.1339], ["Mo", 0.1616, 0.1653, 0.0689], ["S", 0.8258, 0.8318, 0.0032], ["S", 0.8273, 0.8331, 0.1341], ["Mo", 0.3272, 0.4994, 0.0699], ["S", 0.9945, 0.1664, 0.0033], ["S", 0.9942, 0.1659, 0.134], ["Mo", 0.4936, 0.8328, 0.0694], ["S", 0.1604, 0.4997, 0.0041], ["S", 0.1598, 0.4999, 0.1353], ["Mo", 0.4929, 0.3313, 0.0694], ["S", 0.1613, 0.9992, 0.0027], ["S", 0.1623, 0.9982, 0.1338], ["Mo", 0.659, 0.6657, 0.0694], ["S", 0.3273, 0.333, 0.004], ["S", 0.3267, 0.3316, 0.1355], ["Mo", 0.8262, 0.9993, 0.0687], ["S", 0.4933, 0.666, 0.004], ["S", 0.4938, 0.6672, 0.1357], ["Mo", 0.6607, 0.1659, 0.0685], ["S", 0.3275, 0.8313, 0.0032], ["S", 0.327, 0.8328, 0.1349], ["Mo", 0.827, 0.4989, 0.0686], ["S", 0.4942, 0.1657, 0.0036], ["S", 0.4938, 0.1648, 0.1344], ["Mo", 0.9944, 0.8324, 0.0683], ["S", 0.6592, 0.4989, 0.0037], ["S", 0.6594, 0.4986, 0.1348], ["Mo", 0.9938, 0.3331, 0.0691], ["S", 0.6596, 0.9986, 0.0031], ["S", 0.6607, 0.0012, 0.1344], ["O", 0.1483, 0.5005, 0.2882], ["Si", 0.3601, 0.5509, 0.8336], ["Zr", 0.666, 0.4598, 0.6507], ["O", 0.8003, 0.5657, 0.7172], ["O", 0.0065, 0.8723, 0.3331], ["O", 0.4602, 0.9439, 0.7395], ["O", 0.3618, 0.5578, 0.5713], ["O", 0.0325, 0.9484, 0.6387], ["O", 0.7322, 0.7792, 0.3633], ["O", 0.3139, 0.7624, 0.6041], ["O", 0.4146, 0.4321, 0.4495], ["Zr", 0.1317, 0.7902, 0.3316], ["O", 0.506, 0.3774, 0.5956], ["Zr", 0.1231, 0.097, 0.3204], ["O", 0.162, 0.4472, 0.4032], ["O", 0.6615, 0.4417, 0.8068], ["O", 0.7638, 0.678, 0.6223], ["Si", 0.4499, 0.1204, 0.3084], ["Zr", 0.7354, 0.1815, 0.6394], ["O", 0.915, 0.2591, 0.2524], ["O", 0.2428, 0.2615, 0.3765], ["O", 0.2736, 0.5284, 0.6766], ["O", 0.716, 0.922, 0.2526], ["Zr", 0.172, 0.8796, 0.5956], ["O", 0.2297, 0.2577, 0.6335], ["Zr", 0.4745, 0.8869, 0.5337], ["O", 0.5634, 0.7666, 0.737], ["O", 0.0544, 0.5513, 0.7369], ["Zr", 0.0508, 0.8892, 0.4724], ["O", 0.4968, 0.1496, 0.3763], ["O", 0.9914, 0.6341, 0.8283], ["O", 0.6303, 0.8222, 0.4604], ["O", 0.3215, 0.0435, 0.6454], ["O", 0.0807, 0.2769, 0.7299], ["O", 0.5282, 0.5928, 0.8318], ["O", 0.0017, 0.1336, 0.8448], ["O", 0.5212, 0.4837, 0.7085], ["O", 0.3042, 0.6553, 0.817], ["O", 0.142, 0.0165, 0.5416], ["Zr", 0.7133, 0.1851, 0.4237], ["O", 0.011, 0.5821, 0.3672], ["Zr", 0.2743, 0.4432, 0.3225], ["O", 0.6674, 0.9966, 0.372], ["O", 0.4483, 0.6417, 0.3819], ["Zr", 0.9712, 0.5504, 0.564], ["O", 0.603, 0.5875, 0.5137], ["O", 0.0173, 0.9893, 0.2423], ["O", 0.8417, 0.7896, 0.4647], ["O", 0.4146, 0.2259, 0.8811], ["Zr", 0.6517, 0.6562, 0.7588], ["O", 0.0425, 0.7431, 0.5293], ["O", 0.0119, 0.4918, 0.4903], ["O", 0.3072, 0.4124, 0.7929], ["Zr", 0.4737, 0.8327, 0.4019], ["Zr", 0.9403, 0.7761, 0.6872], ["O", 0.9377, 0.2255, 0.6221], ["O", 0.1615, 0.2634, 0.2755], ["O", 0.8086, 0.2761, 0.3498], ["Si", 0.2802, 0.6032, 0.6141], ["O", 0.3038, 0.7771, 0.356], ["O", 0.8411, 0.8146, 0.7496], ["Zr", 0.857, 0.4626, 0.7839], ["O", 0.88, 0.9818, 0.5438], ["Zr", 0.3972, 0.4158, 0.5346], ["Zr", 0.4927, 0.2955, 0.429], ["O", 0.5853, 0.2415, 0.6629], ["Zr", 0.726, 0.7786, 0.552], ["O", 0.1082, 0.5048, 0.6026], ["Zr", 0.6049, 0.4736, 0.2889], ["O", 0.1386, 0.814, 0.4213], ["Zr", 0.1062, 0.2623, 0.4413], ["O", 0.8801, 0.3244, 0.8296], ["O", 0.3394, 0.7407, 0.4727], ["O", 0.2771, 0.0126, 0.3096], ["O", 0.4106, 0.232, 0.5074], ["O", 0.1659, 0.2776, 0.521], ["O", 0.8021, 0.4115, 0.6054], ["O", 0.6066, 0.1056, 0.571], ["O", 0.046, 0.0483, 0.427], ["Si", 0.6016, 0.9294, 0.7354], ["O", 0.3162, 0.4888, 0.8976], ["Zr", 0.0385, 0.3989, 0.6814], ["O", 0.0303, 0.6921, 0.633], ["Zr", 0.598, 0.6289, 0.426], ["Zr", 0.1448, 0.615, 0.4334], ["O", 0.4724, 0.2639, 0.2809], ["O", 0.913, 0.0555, 0.3358], ["O", 0.6119, 0.475, 0.3754], ["Zr", 0.8264, 0.8412, 0.2852], ["O", 0.7646, 0.6522, 0.2569], ["Zr", 0.9503, 0.4484, 0.2992], ["O", 0.3451, 0.9687, 0.5443], ["Zr", 0.299, 0.3566, 0.7043], ["Zr", 0.9048, 0.1837, 0.7898], ["O", 0.1464, 0.8477, 0.7269], ["Zr", 0.4618, 0.165, 0.5823], ["Zr", 0.7452, 0.0895, 0.293], ["O", 0.7135, 0.019, 0.7847], ["O", 0.3586, 0.2156, 0.7529], ["O", 0.0185, 0.6571, 0.2632], ["O", 0.6716, 0.3242, 0.4585], ["Zr", 0.3377, 0.0255, 0.7301], ["Zr", 0.0493, 0.1171, 0.5863], ["O", 0.8871, 0.1664, 0.4455], ["O", 0.6761, 0.0034, 0.6765], ["O", 0.5532, 0.0738, 0.2789], ["Zr", 0.4599, 0.3529, 0.8187], ["O", 0.8411, 0.2993, 0.7176], ["O", 0.7576, 0.4082, 0.2577], ["O", 0.275, 0.9353, 0.8173], ["O", 0.5925, 0.8297, 0.5771], ["O", 0.5491, 0.0084, 0.4617], ["O", 0.4513, 0.5118, 0.2791], ["Zr", 0.8241, 0.9536, 0.4157], ["Zr", 0.1693, 0.7191, 0.79], ["H", 0.6988, 0.3116, 0.2464], ["H", 0.0158, 0.0526, 0.2145], ["H", 0.0066, 0.2617, 0.2524], ["H", 0.9353, 0.6612, 0.2509], ["H", 0.4429, 0.2087, 0.9175], ["H", 0.3392, 0.9763, 0.8485], ["H", 0.2174, 0.4335, 0.9056], ["H", 0.0287, 0.0753, 0.8649]]}, "structure_after_r2scan": {"lattice_angstrom": [[11.0, 0.0, 0.0], [-5.5, 9.526, 0.0], [0.0, 0.0, 23.656]], "sites_fractional": [["Mo", 0.1428, 0.654, 0.0726], ["S", 0.8099, 0.321, 0.0063], ["S", 0.81, 0.3206, 0.1385], ["Mo", 0.31, 0.9868, 0.0721], ["S", 0.9759, 0.6535, 0.0065], ["S", 0.9756, 0.6538, 0.1382], ["Mo", 0.1438, 0.1537, 0.0724], ["S", 0.809, 0.8201, 0.0068], ["S", 0.8107, 0.8213, 0.1391], ["Mo", 0.3101, 0.4875, 0.0729], ["S", 0.9764, 0.1536, 0.0066], ["S", 0.9766, 0.1542, 0.1378], ["Mo", 0.4766, 0.8208, 0.0731], ["S", 0.1435, 0.4877, 0.0066], ["S", 0.1426, 0.4873, 0.1387], ["Mo", 0.476, 0.3207, 0.0728], ["S", 0.1431, 0.987, 0.0061], ["S", 0.1445, 0.9864, 0.138], ["Mo", 0.6431, 0.6544, 0.0734], ["S", 0.31, 0.3212, 0.0066], ["S", 0.3095, 0.3203, 0.1391], ["Mo", 0.8094, 0.9868, 0.0727], ["S", 0.4773, 0.6547, 0.0074], ["S", 0.4762, 0.6543, 0.1394], ["Mo", 0.6436, 0.1541, 0.0724], ["S", 0.3101, 0.8198, 0.0066], ["S", 0.3091, 0.8205, 0.1389], ["Mo", 0.8093, 0.487, 0.0727], ["S", 0.4769, 0.1546, 0.0065], ["S", 0.4764, 0.1535, 0.1385], ["Mo", 0.9763, 0.8206, 0.0724], ["S", 0.6426, 0.4878, 0.007], ["S", 0.6424, 0.4868, 0.1392], ["Mo", 0.9764, 0.321, 0.0724], ["S", 0.643, 0.9868, 0.0066], ["S", 0.6435, 0.9881, 0.1389], ["O", 0.1628, 0.5462, 0.2847], ["Si", 0.3629, 0.5504, 0.8201], ["Zr", 0.6511, 0.4312, 0.6518], ["O", 0.8105, 0.5534, 0.7069], ["O", 0.0737, 0.9277, 0.337], ["O", 0.4795, 0.9452, 0.7097], ["O", 0.3415, 0.552, 0.5588], ["O", 0.9484, 0.9386, 0.6337], ["O", 0.7765, 0.8099, 0.3896], ["O", 0.3162, 0.7577, 0.604], ["O", 0.4271, 0.4414, 0.4566], ["Zr", 0.1654, 0.8055, 0.3319], ["O", 0.4977, 0.3434, 0.5901], ["Zr", 0.2107, 0.1421, 0.3087], ["O", 0.1781, 0.4561, 0.4038], ["O", 0.6743, 0.4366, 0.7989], ["O", 0.7188, 0.6659, 0.6453], ["Si", 0.4839, 0.1355, 0.3113], ["Zr", 0.727, 0.1665, 0.6434], ["O", 0.9476, 0.2883, 0.2633], ["O", 0.2566, 0.2077, 0.3909], ["O", 0.2672, 0.5147, 0.6671], ["O", 0.7575, 0.9468, 0.2713], ["Zr", 0.1934, 0.8612, 0.5903], ["O", 0.2187, 0.2605, 0.6191], ["Zr", 0.4904, 0.8695, 0.5355], ["O", 0.573, 0.7715, 0.7306], ["O", 0.0616, 0.5583, 0.7182], ["Zr", 0.0438, 0.8669, 0.4726], ["O", 0.5194, 0.1538, 0.3802], ["O", 0.0278, 0.6564, 0.8108], ["O", 0.6196, 0.8069, 0.4756], ["O", 0.3334, 0.0587, 0.6233], ["O", 0.0726, 0.2635, 0.7199], ["O", 0.5275, 0.5799, 0.8157], ["O", 0.9701, 0.0972, 0.8268], ["O", 0.5083, 0.4533, 0.7076], ["O", 0.3152, 0.6564, 0.7953], ["O", 0.1094, 0.9678, 0.5472], ["Zr", 0.7183, 0.2052, 0.4307], ["O", 0.0285, 0.5991, 0.3704], ["Zr", 0.3028, 0.5218, 0.3257], ["O", 0.6786, 0.013, 0.3805], ["O", 0.486, 0.6547, 0.3856], ["Zr", 0.9452, 0.5303, 0.5538], ["O", 0.5968, 0.5829, 0.5318], ["O", 0.0419, 0.0359, 0.2519], ["O", 0.8388, 0.7397, 0.4888], ["O", 0.4042, 0.2195, 0.8634], ["Zr", 0.6567, 0.655, 0.7417], ["O", 0.0989, 0.7177, 0.516], ["O", 0.9618, 0.4656, 0.4789], ["O", 0.2987, 0.401, 0.7853], ["Zr", 0.4883, 0.8322, 0.4054], ["Zr", 0.9402, 0.7805, 0.679], ["O", 0.9248, 0.2209, 0.6139], ["O", 0.2024, 0.316, 0.2977], ["O", 0.8245, 0.3051, 0.3591], ["Si", 0.2698, 0.5933, 0.6072], ["O", 0.3275, 0.7653, 0.3529], ["O", 0.8529, 0.7964, 0.7503], ["Zr", 0.874, 0.4738, 0.7766], ["O", 0.8493, 0.9807, 0.5341], ["Zr", 0.3707, 0.3904, 0.5388], ["Zr", 0.4565, 0.2834, 0.4246], ["O", 0.5798, 0.227, 0.6798], ["Zr", 0.7315, 0.7706, 0.5692], ["O", 0.0964, 0.511, 0.5958], ["Zr", 0.6178, 0.5005, 0.299], ["O", 0.1638, 0.8267, 0.4187], ["Zr", 0.0968, 0.2483, 0.4269], ["O", 0.8946, 0.3294, 0.8191], ["O", 0.3483, 0.74, 0.471], ["O", 0.3231, 0.0061, 0.3016], ["O", 0.3572, 0.2018, 0.4992], ["O", 0.1508, 0.2653, 0.5109], ["O", 0.781, 0.383, 0.6029], ["O", 0.598, 0.0733, 0.5796], ["O", 0.0212, 0.0272, 0.4478], ["Si", 0.6104, 0.9321, 0.7351], ["O", 0.3284, 0.5201, 0.887], ["Zr", 0.0335, 0.3899, 0.6718], ["O", 0.9775, 0.6956, 0.6066], ["Zr", 0.6213, 0.6298, 0.4434], ["Zr", 0.142, 0.6231, 0.4416], ["O", 0.454, 0.2668, 0.2973], ["O", 0.945, 0.1005, 0.3575], ["O", 0.6176, 0.4759, 0.3849], ["Zr", 0.8733, 0.8832, 0.3124], ["O", 0.7875, 0.6858, 0.2846], ["Zr", 0.9582, 0.4708, 0.3027], ["O", 0.3518, 0.9536, 0.5314], ["Zr", 0.2782, 0.3315, 0.6983], ["Zr", 0.8768, 0.1653, 0.7786], ["O", 0.1633, 0.8513, 0.6898], ["Zr", 0.4782, 0.1605, 0.5504], ["Zr", 0.7855, 0.1175, 0.3064], ["O", 0.6734, 0.013, 0.7941], ["O", 0.3397, 0.2018, 0.7402], ["O", 0.0228, 0.6804, 0.2682], ["O", 0.617, 0.2818, 0.48], ["Zr", 0.3766, 0.0533, 0.7045], ["Zr", 0.0277, 0.1067, 0.5768], ["O", 0.8905, 0.1879, 0.4543], ["O", 0.7489, 0.0327, 0.6952], ["O", 0.6097, 0.1308, 0.2789], ["Zr", 0.4704, 0.3553, 0.802], ["O", 0.8458, 0.3059, 0.7125], ["O", 0.7567, 0.4256, 0.2657], ["O", 0.3009, 0.947, 0.7868], ["O", 0.5925, 0.8166, 0.5916], ["O", 0.5829, 0.013, 0.4714], ["O", 0.4693, 0.5383, 0.2814], ["Zr", 0.8153, 0.9748, 0.4435], ["Zr", 0.1925, 0.7294, 0.7649], ["H", 0.7034, 0.3238, 0.2593], ["H", 0.0135, 0.0823, 0.2244], ["H", 0.0425, 0.2991, 0.2673], ["H", 0.9365, 0.6863, 0.2642], ["H", 0.433, 0.1994, 0.8989], ["H", 0.2943, 0.9988, 0.8185], ["H", 0.2469, 0.5136, 0.9049], ["H", 0.0474, 0.1088, 0.8496]]}, "definitions": "The barrier for holes is the channel's valence edge less the insulator's, and that for electrons is the insulator's conduction edge less the channel's. By our own rule, the glass's valence edge passes over one filled level for every 20 anions, which in oxides usually puts it 0.2 to 0.7 eV under the highest, and with nitrogen can put it further. Its conduction edge passes over up to as many empty levels that are spread over fewer than ten atoms.", "run_times": ["r²SCAN and HSE06 on the channel in our DFT code, 2 runs (3 to 12 atoms): 8 to 30 s each on 16 vCPUs (AMD EPYC, Intel Xeon).", "melt, quench and vibrations of the glass with PET-MAD, 6 runs (99 atoms): 1,009 to 1,249 s each on 4 vCPUs (Intel Xeon).", "r²SCAN relaxation of the glass in our DFT code, 6 runs (99 atoms): 98 to 351 s each on 16 vCPUs (AMD EPYC, Intel Xeon).", "levels of the glass in our DFT code, once with HSE06 and twice with dielectric-dependent PBE0, 6 runs (99 atoms): 183 to 368 s each on 16 vCPUs (AMD EPYC).", "melt and quench of the film with PET-MAD, 16 runs (123 atoms): 1,449 to 3,021 s each on 4 vCPUs (AMD EPYC).", "relaxation of the sheet on the film with PET-MAD and D3, 16 runs (159 atoms): 525 to 698 s each on 4 vCPUs (AMD EPYC).", "r²SCAN+rVV10 relaxation of the stack in our DFT code, 16 runs (159 atoms): 65 to 202 s each on 16 vCPUs (AMD EPYC, Intel Xeon)."]}